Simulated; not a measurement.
{"formula": "TlPuGeS4", "space_group": "P-1", "property": "effective masses", "method": {"name": "r²SCAN+rVV10 without spin–orbit coupling or phonons, as the bare bands' conductivity masses, averaged over each edge's carriers at 300 K", "program": "The DFT code and BoltzTraP2 26.3.1"}, "notes": ["A carrier's mass is the harmonic mean over directions.", "The distance to the next band is the least at one k-point, among the states within 0.1 eV of the edge.", "A density-of-states mass is that of one band with both spins which would hold as many carriers.", "The moments are held in their order, which a real crystal may have lost at 300 K. Another order, even of nearly the same energy, can halve or double a heavy mass.", "Values are capped at 50 mₑ. A heavier mass is only rough, and the interpolation's noise can make it far too light.", "In reality an actinide's 5f bands are much changed by spin–orbit coupling and by correlation, which are left out, so the figures for any edge that is made of them are only a rough guide.", "Coordinates of k are in the reciprocal axes of the conventional cell.", "The remaining notes are on the crystal's structure and ground state.", "A partly filled 5f shell has several states in r²SCAN, and a calculation can end in one that is up to 0.1 eV per atom above the lowest, with another gap and another ranking of the magnetic orders. An order of the 5f electrons can distort a crystal far more here than it really does: in our tests it strained a cubic one by 3.5%.", "r²SCAN puts the filled 5f levels of plutonium too high and the empty ones too low, so the real gap may be much wider than r²SCAN's.", "With spin–orbit coupling a gap in r²SCAN+rVV10 is usually too narrow, so it needn't be nearer the real one than the gap without.", "r²SCAN+rVV10 can choose the wrong magnetic order, or give one to a crystal that really has none."], "caution": "Some of these results are doubtful; see the notes after them.", "values": {"electron_mass_mₑ": 15, "electron_masses_by_direction_mₑ": {"at 16° from [1−10]": 6.3, "at 16° from [110]": 30, "at 3° from the normal to the ab plane": "over 50"}, "electron_density_of_states_mass_mₑ": 8.1, "effective_density_of_conduction_states_at_300_K_per_cm3": 5.8e+20, "conduction_bottom_at": "Γ", "distance_to_the_next_conduction_band_of_its_spin_eV": 0.09, "distance_to_the_conduction_bottom_of_the_other_spin_eV": 0.71, "hole_mass_mₑ": 29, "hole_masses_by_direction_mₑ": {"at 15° from the normal to the ac plane": 13, "at 15° from a": 47, "normal to the ab plane": "over 50"}, "hole_density_of_states_mass_mₑ": 9.2, "effective_density_of_valence_states_at_300_K_per_cm3": 7e+20, "valence_top_at": "zone-boundary point k = (0.5, 0, 0.5)", "distance_to_the_next_valence_band_of_its_spin_eV": 0.05, "distance_to_the_valence_top_of_the_other_spin_eV": 0.96}, "structure": {"cell": {"a": 6.59, "b": 6.644, "c": 8.528, "alpha": 89.27, "beta": 72.11, "gamma": 84.04}, "sites": [["Tl", "2i", 0.2423, 0.2504, 0.0632], ["Pu", "2i", 0.2635, 0.2925, 0.5559], ["Ge", "2i", 0.2786, 0.7528, 0.3154], ["S", "2i", 0.0739, 0.7716, 0.1559], ["S", "2i", 0.0795, 0.726, 0.5775], ["S", "2i", 0.4819, 0.5169, 0.7326], ["S", "2i", 0.4865, 0.9986, 0.2926]], "relaxed_in": "r²SCAN+rVV10", "starting_structure": "a calculated one from the Alexandria database"}, "ground_state": {"method": "r²SCAN+rVV10", "program": "dft", "energy_above_hull_meV_per_atom": 3, "magnetic_order": "ferromagnetic", "kind_of_order_is_decided_in_this_method": false}, "notes_on_the_results": {"notes": ["Electrons, whose edge lies at Γ: 6.34 mₑ at 16° from [1−10], 30.4 at 16° from [110] and 95 at 3° from the normal to the ab plane, with a harmonic mean of 14.9. Their density-of-states mass, that of one band with both spins which would hold as many carriers as all their valleys do, is 8.14 mₑ. At the edge's own wavevector, the next band of its spin lies 0.26 eV higher. Among the states within 0.1 eV of the edge, that vertical distance falls to about 0.09 eV. The other spin's edge lies about 0.71 eV higher.", "Holes, whose edge lies at the zone-boundary point k = (0.5, 0, 0.5): 12.9 mₑ at 15° from the normal to the ac plane, 46.9 at 15° from a and 240 normal to the ab plane, with a harmonic mean of 29.2. Their density-of-states mass, that of one band with both spins which would hold as many carriers as all their valleys do, is 9.21 mₑ. At the edge's own wavevector, the next band of its spin lies 0.15 eV lower. Among the states within 0.1 eV of the edge, that vertical distance falls to about 0.05 eV. The other spin's edge lies about 0.96 eV lower.", "HSE06 puts the conduction bottom at zone-boundary point k = (0, 0, 0.5), so the electrons' masses may differ from these.", "HSE06 puts the valence top at zone-boundary point k = (0, 0, 0.5), so the holes' masses may differ from these.", "The gap of these bands, 0.77 eV, is well under HSE06's, 2.53, so their edges may be other states than the real ones, or have other shapes.", "The remaining notes are on the crystal's structure and ground state.", "The crystal's relaxation began in space group P2_1/m with 14 atoms in the primitive cell, and didn't keep that symmetry.", "The ground state's moments on plutonium are the spins alone, without the orbital moments that spin–orbit coupling brings. The real moments on plutonium, and their order, may be quite different, or they may vanish.", "The magnetic order is undecided, since an order that lay near or below parallel spins in rougher runs has no final run on this structure."], "on_the_method": {"known_error": "We have no test on magnets or on bands as narrow as its electrons' and holes', whose masses depend strongly on the functional, and whose real carriers often hop as small polarons."}}, "run_times": {"this_property": ["r²SCAN+rVV10 single point with band energies, 5 runs (14 atoms, 120 k-points, spin-polarised): from 1.7 min (bands at 1 k-point) to 5.5 min (bands at 320 k-points) on 16 vCPUs, summing to 17 min.", "BoltzTraP2, band interpolation and Boltzmann transport (14 atoms, 10 bands, 332 irreducible k-points): 5 s on 4 vCPUs (AMD EPYC).", "Together these used 4.5 vCPU-hours."]}}